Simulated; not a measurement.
{"formula": "ScAu", "space_group": "Pm-3m", "property": "a structure, formation energy and energy above competing phases from up to four learned potentials", "method": {"name": "a look by learned potentials, starting from the crystal as relaxed in r²SCAN", "program": "UPET 0.3.1; MACE 0.3.16; ASE 3.30", "run_in": "the learned potential PET-MAD", "as_run": ["Learned potentials relaxed the crystal again, with its symmetry kept, so the structure and all values here come from their relaxations and not from DFT's. They give no moments and no gap. This is PET-MAD's structure."], "in_general": "Up to four learned potentials, and not DFT, relax the crystal, its elements and its likeliest competing phases: PET-MAD 1.6 and PET-OMATPES, which learned r²SCAN, and PET-OMat and MACE-MPA-0, which learned PBE. The first that suits it gives the values. None has dispersion or tells magnetic orders apart. For nine in ten dense, nonmagnetic crystals, volume was within 1% of r²SCAN's, and energy above competing phases within 25 meV per atom. ASE relaxes each structure, and our own scripts compare their energies. A gas is taken as a solid, with a fixed correction to r²SCAN's gas in the potentials that learned that functional."}, "notes": ["potential | learned from | space group | volume (Å³ per atom) | formation energy (eV per atom) | height above the lowest mixture (meV per atom) | height above the formula's lowest other listed structure (meV per atom)", "Fixed settings of the potentials' relaxations of a crystal and its competing phases, unless a run says otherwise: BFGS moves the atoms and the cell together, in steps of up to 0.15 Å, until the forces are under 0.003 eV/Å or ten energies in a row lie within 0.04 meV per atom. It stops after 300 steps, or fewer in a cell of over 20 atoms, and has then settled only if its energy moved by under 2 meV per atom in the last fifth of those steps."], "values": {"volume_in_a_learned_potential_at_its_own_relaxed_structure_in_Å³_per_atom": 19.55, "formation_energy_in_a_learned_potential_at_its_own_relaxed_structures_in_eV_per_atom": -0.851, "energy_above_competing_phases_in_a_learned_potential_at_its_own_relaxed_structures_in_meV_per_atom": 26}, "structure": {"cell": {"a": 3.384}, "sites": [["Sc", "1a", 0, 0, 0], ["Au", "1b", 0.5, 0.5, 0.5]], "relaxed_in": "r²SCAN", "starting_structure": "a measured one from the Crystallography Open Database"}, "notes_on_the_results": {"notes": ["Learned potentials relaxed the crystal again, with its symmetry kept, so the structure and all values here come from their relaxations and not from DFT's. They give no moments and no gap. This is PET-MAD's structure.", "Relaxed ScAu: space group Pm-3m, 2 atoms in the primitive cell, 19.55 Å³ per atom, 10.27 g/cm³", "{\"group\": \"Pm-3m\", \"cell\": {\"a\": 3.394}, \"sites\": [[\"Sc\", \"1a\", 0, 0, 0], [\"Au\", \"1b\", 0.5, 0.5, 0.5]]}", "Neighbours: Sc has 8 Au at 2.94 Å and 6 Sc at 3.39 Å. Au has 8 Sc at 2.94 Å and 6 Au at 3.39 Å.", "PET-MAD | r²SCAN | Pm-3m | 19.55 | −0.851 | −47 | 26", "PET-OMATPES | r²SCAN | Pm-3m | 19.48 | −0.862 | −56 | 7", "PET-OMat | PBE | Pm-3m | 19.72 | −0.816 | −58 | 11", "MACE-MPA-0 | PBE | Pm-3m | 19.81 | −0.804 | −61 | −7", "Each potential's energies are on its own scale. It relaxed the elements too, and the listed phases that were likeliest to compete: 4 compounds of other formulas and one other structure of this formula. In PET-MAD the energy above these competing phases is 26 meV per atom, which is the height above the lowest other listed structure.", "In each potential, the lowest mixture is 62% Sc₂Au₃ (from Alexandria, space group I4/mmm) and 38% Sc₂Au (from the Materials Project, space group Pnma), by atoms. In each potential, the formula's lowest other listed structure is ScAu (structure by analogy, space group Cmcm).", "Relaxing the crystal took 2 steps in PET-MAD, 2 steps in PET-OMATPES (from PET-MAD's result), 2 steps in PET-OMat and 2 steps in MACE-MPA-0."]}, "run_times": {"this_calculation": ["The learned potentials MACE-MPA-0, PET-MAD, PET-OMat and PET-OMATPES, relaxation in each, 10 runs: from 13 s (2 atoms) to 34 s (12 atoms) on 4 vCPUs (AMD EPYC), summing to 4.5 min."]}}